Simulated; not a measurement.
{"formula": "La2Sc2O", "space_group": "P4/mmm", "property": "electric field gradients and quadrupole couplings", "method": {"name": "r²SCAN", "program": "dft", "known_error": "In our tests on 74 crystals, 83 quadrupole couplings of various elements lay typically 10% from the measured ones, and within 25% four times in five, though small ones can be far off."}, "notes": ["The gradients are for atoms at rest. Vzz is the tensor's principal value of largest size. A coupling is the size of eQVzz/h, for the isotope's tabulated quadrupole moment Q (Stone, IAEA, INDC(NDS)-0833, 2021). A site's number counts its element's sites in the structure's order."], "caution": "Some of these results are doubtful; see the notes after them.", "values": {"sites": {"La": {"Vzz_1e21_V_per_m2": -12.4, "asymmetry": 0.58, "isotope": "139La", "quadrupole_coupling_size_MHz": 61.9, "highest_NQR_line_MHz": 12.8}, "Sc1": {"Vzz_1e21_V_per_m2": -8.07, "asymmetry": 0.0, "Vzz_axis": "along c (towards a neighbouring O)", "isotope": "45Sc", "quadrupole_coupling_size_MHz": 43.0, "highest_NQR_line_MHz": 9.2}, "Sc2": {"Vzz_1e21_V_per_m2": 1.96, "asymmetry": 0.0, "Vzz_axis": "along c", "isotope": "45Sc", "quadrupole_coupling_size_MHz": 10.4, "highest_NQR_line_MHz": 2.23}, "O": {"Vzz_1e21_V_per_m2": -2.45, "asymmetry": 0.0, "isotope": "17O", "quadrupole_coupling_size_MHz": 1.52, "highest_NQR_line_MHz": 0.455}}}, "structure": {"cell": {"a": 5.368, "c": 4.193}, "sites": [["La", "2e", 0, 0.5, 0.5], ["Sc", "1a", 0, 0, 0], ["Sc", "1c", 0.5, 0.5, 0], ["O", "1b", 0, 0, 0.5]], "relaxed_in": "r²SCAN", "starting_structure": "a calculated one from the Alexandria database"}, "ground_state": {"method": "r²SCAN", "program": "dft", "energy_above_hull_meV_per_atom": 3, "magnetic_order": "none"}, "notes_on_the_results": {"notes": ["At La and O, a coarser mesh of k-points may change the gradient by up to a quarter, or by 0.04 × 10²¹ V/m² where it is small."]}, "run_times": {"this_property": ["r²SCAN single point with electric field gradients, 2 runs (5 atoms): 19 s (1,568 k-points) and 30 s (3,146 k-points) on 4 vCPUs (AMD EPYC)."]}}